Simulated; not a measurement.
{"property": "XPS core-level shifts at a defect", "host": "zinc-blende CdTe", "formula": "CdTe", "space_group": "F-43m", "defect": "P on a site of Te next to an interstitial H", "symbol": "P_Te–H_i(0)", "charge": 0, "series": ["Core-level shifts of P in zinc-blende CdTe", "Core-level shifts of the host's atoms around a guest on a site of Te next to an interstitial H in zinc-blende CdTe"], "method": "Every value is calculated by DFT, and not measured, in the plane-wave PAW program VASP 6.6.1. The cell has 216 sites, on a lattice from r²SCAN in our DFT code, with one mean-value k-point, a cutoff of 320 eV and the PAW files Cd, H, P_GW and Te_GW. The start is the lowest state of this charge in an earlier search of many sites, shapes and spins, in r²SCAN and HSE06. Its relaxation is in the meta-GGA r²SCAN, as a closed shell. That state's bonds, charges and core levels are used to choose at most three atoms, within 5.5 Å of the defect. On that structure, r²SCAN, the screened hybrid HSE06 and the GGA PBEsol give each one's binding energy as the difference of two total energies (ΔSCF), without and with a whole core hole. Its electron leaves the cell, the valence electrons relax, and the atoms and the other core electrons are held. The hole has no spin, and there is no spin–orbit coupling. Such an energy holds a constant of the PAW file, so only its shift is given, from a reference in the same supercell. Our own code aligns each cell with the perfect one by its far atoms' core levels, and takes out the potential of a charged defect's images, as Kumagai and Oba's point charges (Phys. Rev. B 89, 195205) in the crystal's calculated static permittivity. Bader charges are from critic2, with the smooth valence density summed in the whole density's basins, so they can differ from all-electron ones. The warm-ups start from neutral atoms' density, which in a charged cell draws a harmless warning from VASP's mixer (BRMIX).", "definitions": "A positive shift is to a higher binding energy. It's that between two peaks of one sample, with one Fermi level, in the limit of few defects. A defect that moves the Fermi level also moves all the peaks together, which isn't counted. A charged defect's own potential is counted, with no screening by free carriers or by a nearby defect of the other sign. The initial-state part is from the Kohn–Sham core level in the ground state, and the screening part is the rest, which is negative where the electrons screen the hole better than at the reference. The final state is the one that an SCF with a closed shell reached, and there are no satellites, widths or intensities. Few atoms lie beside a dilute defect, so a shift doesn't show that its peak could be seen. A small v is a vacancy.", "lab_check": "This method missed its lab check, whose mark was a mean miss of 25%. On 36 shifts of a host's atom with one or two known bonds changed, r²SCAN's mean miss was 0.63 eV, or 56% of the measured shifts' mean size (59% in HSE06 and 52% in PBEsol). Of the 34 that were measured at 0.3 eV or more, it gave 33 the right sign and 1 almost no shift, but it gave the smaller shift of Si–H in silicon the wrong sign. All are lines of O, C, Si, Ge or As, so no metal's line was checked, and none was measured at a lone defect in a bulk crystal. They are of the same bond at a surface, at an interface or in a film, where its strain, screening and charge differ. Our shift was too large in 13 of the 14 where our defect was charged (mostly O–H), and too small in 15 of the 22 where it was neutral. On 6 shifts between two forms of a guest, mostly in heavily doped or implanted samples, r²SCAN's mean miss was 2.55 eV (89%), with every sign right. Most of that miss is from two shifts in SiO₂ between forms of opposite charge, which it made about 2.5 times too large.", "known_error": "In our tests in r²SCAN, a cell about twice as large moved 35 shifts at 16 charged defects by a mean 0.02 eV (1.5% of their mean size) and at most 0.08, and 12 shifts at 6 neutral ones by a mean 0.04 eV (6%) and at most 0.15, at a deep defect in silicon. A cutoff of 600 eV with harder PAW files for the light elements moved 20 shifts by a mean 0.01 eV (0.7%). Like atoms' core levels in the perfect cells differ by up to 0.04 eV, and mostly by under 0.01, so a shift of under 0.1 eV means little. Searching 61 defects again, with three times the random moves, found a lower state at 7 of their 183 stable charges (4%).", "notes": ["H has no core level.", "In our tests on a few gas molecules, the frozen core of this PAW file for P made P 2p shifts about 8% larger than all-electron ΔSCF's in PySCF."], "lines": [{"line": "P 2p", "atom": "P2", "which": "the defect's own P", "neighbours_in_r²SCAN": "1 H at 1.43 Å and 3 Cd at 2.54 Å", "Bader_charge_in_r²SCAN_e": -0.08, "against": "the line of P_Te(-1) in the same crystal", "shift_eV": {"r²SCAN": 1.08, "HSE06": 1.1, "PBEsol": 0.9}, "agreement_between_methods": "The three methods agree on the sign. They span 0.20 eV, or 19% of their mean size.", "parts_in_r²SCAN_eV": {"initial_state": 0.75, "screening": 0.33}, "alignment_and_images_included_in_r²SCAN_eV": 0.19, "reference_sites_in_r²SCAN": [{"neighbours": "4 Cd at 2.51 Å", "Bader_charge_e": -0.78}]}, {"line": "Cd 3d", "atom": "Cd4", "which": "the Cd whose bonds the defect changes most, or one of several such, which is on or near a site of its own, 2.5 Å from the nearest part of the defect", "neighbours_in_r²SCAN": "1 P at 2.54 Å and 3 Te at 2.87 Å", "Bader_charge_in_r²SCAN_e": 0.61, "against": "the line of Cd in the perfect crystal", "shift_eV": {"r²SCAN": -0.18, "HSE06": -0.18, "PBEsol": -0.15}, "agreement_between_methods": "The three methods agree on the sign. They span 0.03 eV, or 18% of their mean size.", "parts_in_r²SCAN_eV": {"initial_state": -0.17, "screening": -0.01}, "alignment_and_images_included_in_r²SCAN_eV": -0.02, "reference_sites_in_r²SCAN": [{"neighbours": "4 Te at 2.84 Å", "Bader_charge_e": 0.6}]}, {"line": "Te 3d", "atom": "Te7", "which": "of the Te at and around the defect, the one with the largest initial-state shift, which is on or near a site of its own, 3.9 Å from the nearest part of the defect", "neighbours_in_r²SCAN": "4 Cd at 2.77 to 2.87 Å", "Bader_charge_in_r²SCAN_e": -0.59, "against": "the line of Te in the perfect crystal", "shift_eV": {"r²SCAN": 0.15, "HSE06": 0.15, "PBEsol": 0.13}, "agreement_between_methods": "The three methods agree on the sign. They span 0.02 eV, or 14% of their mean size.", "parts_in_r²SCAN_eV": {"initial_state": 0.15, "screening": 0.0}, "alignment_and_images_included_in_r²SCAN_eV": -0.02, "reference_sites_in_r²SCAN": [{"neighbours": "4 Cd at 2.84 Å", "Bader_charge_e": -0.6}]}], "structure_in_r²SCAN": {"shape": "One H lies between the sites, with 1 P at 1.43 Å and 1 Cd at 2.36 Å. One P lies 0.34 Å from a 4-fold site of Te, with 1 H at 1.43 Å and 3 Cd at 2.54 Å. Those two atoms are 1.43 Å apart.", "largest_force_eV_per_Å": 0.03, "triplet_above_the_closed_shell_at_this_structure_and_k_point_eV": 1.66, "nearest_and_most_shifted_atoms": {"columns": "atom, x, y and z (Å from the defect's middle), Bader charge (e), and initial-state shift (eV; Cd 3d, P 2p and Te 3d) from its own site in the perfect crystal, or for one of the defect's own atoms from its reference", "rows": ["H1 0.414 0.411 -0.412 -0.50 –", "P2 -0.413 -0.411 0.412 -0.08 +0.75", "Cd3 1.771 1.777 -1.777 +0.59 +0.41", "Cd4 1.266 -1.757 1.759 +0.61 -0.17", "Cd5 -1.759 -1.756 -1.269 +0.61 -0.17", "Cd6 -1.758 1.272 1.757 +0.61 -0.17", "Te7 3.100 -0.264 -3.102 -0.59 +0.15", "Te8 3.099 3.102 0.265 -0.59 +0.15", "Te9 -0.269 3.104 -3.103 -0.59 +0.15", "Te10 -3.494 -0.213 3.492 -0.60 -0.09", "Te11 -3.495 -3.491 0.215 -0.60 -0.09", "Te12 -0.218 -3.492 3.494 -0.60 -0.10", "Te13 3.017 -3.460 0.244 -0.60 -0.03", "Te14 3.017 -0.244 3.463 -0.60 -0.03", "Te15 -0.247 -3.461 -3.019 -0.60 -0.03", "Te16 -3.465 3.020 0.245 -0.60 -0.03"]}, "references": {"P_Te(-1)": "One P lies on a 4-fold site of Te, with 4 Cd at 2.51 Å."}, "primitive_cell_Å": ["3.2787 -3.2787 0.0000", "-3.2787 0.0000 -3.2787", "3.2787 3.2787 0.0000"], "supercell_matrix": [[-3, -6, -3], [-3, 0, 3], [-3, 0, -3]], "nearest_image_Å": 19.7}, "run_times": ["r²SCAN relaxation in VASP, with core levels and a triplet's single point, 2 runs (216 to 217 atoms): 2,159 to 4,913 s each on 16 vCPUs (AMD EPYC, Intel Xeon).", "r²SCAN relaxation of the perfect cell in VASP, with core levels (216 atoms): 1,719 s on 16 vCPUs (AMD EPYC).", "r²SCAN single point in VASP, and its Bader charges in critic2, 3 runs (216 to 217 atoms): 1,815 to 2,111 s each on 16 vCPUs (AMD EPYC).", "r²SCAN single points without a core hole and with each, in VASP, from a semilocal warm-up, 4 runs (216 to 217 atoms): 1,586 to 4,755 s each on 16 vCPUs (AMD EPYC, Intel Xeon).", "HSE06 single point without a core hole, in VASP, from a semilocal warm-up, 3 runs (216 to 217 atoms): 5,432 to 7,126 s each on 16 vCPUs (Intel Xeon).", "HSE06 single point with a core hole, in VASP, from a semilocal warm-up, 6 runs (216 to 217 atoms): 4,794 to 10,165 s each on 16 vCPUs (AMD EPYC, Intel Xeon).", "PBEsol single points without a core hole and with each, in VASP, from a semilocal warm-up, 4 runs (216 to 217 atoms): 1,318 to 2,191 s each on 16 vCPUs (AMD EPYC, Intel Xeon).", "PBEsol single point without a core hole, in VASP, from a semilocal warm-up (216 atoms): 646 s on 16 vCPUs (Intel Xeon)."]}